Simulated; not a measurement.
{"formula": "CePdCd", "space_group": "P-62m", "property": "relaxed structure and formation energy", "method": {"name": "r²SCAN", "program": "dft", "known_error": "On alloys and other crystals with few anions or none in our tests, it missed measured formation enthalpies by 0.05 eV per atom and volumes by 1.5% on average."}, "notes": ["A learned potential took the relaxation's first steps, and DFT finished it. No distortion of lower symmetry was looked for, except any that an order of spins or orbitals brings, so the crystal may be unstable against one.", "The hull is built from a list of measured and predicted phases of these elements, in the same method. Most of those were relaxed by a learned potential and then loosely by DFT, which in a few left the potential's cell as it was.", "In our tests the cohesive energies of 22 transition metals missed by 0.4 eV per atom on average, and a compound carries its elements' errors in proportion.", "The states at the Fermi level are averaged over about 0.1 eV.", "A label such as Pd1 counts that element's sites, in the structure's order.", "r²SCAN leaves the 4f electron of trivalent Ce at the Fermi level, which can make an insulator a metal. A partly filled 4f shell has several states in r²SCAN, and a calculation can end in one that is up to 0.1 eV per atom above the lowest.", "r²SCAN can give a metal moments that are too large, or that the real one lacks, and can choose the wrong order.", "The moment on Ce is the spin alone, without the orbital moment, which opposes the spin and is usually larger."], "caution": "Some of these results are doubtful; see the notes after them.", "structure": {"cell": {"a": 7.72, "c": 4.055}, "sites": [["Ce", "3f", 0.4099, 0, 0], ["Pd", "1a", 0, 0, 0], ["Pd", "2d", "1/3", "2/3", 0.5], ["Cd", "3g", 0.7522, 0, 0.5]], "relaxed_in": "r²SCAN", "before_relaxation": {"source": "a calculated one from the Materials Project", "space_group": "P-62m", "cell": {"a": 7.733, "c": 4.054}, "sites": [["Ce", "3f", 0.4087, 0, 0], ["Pd", "1a", 0, 0, 0], ["Pd", "2d", "1/3", "2/3", 0.5], ["Cd", "3g", 0.7508, 0, 0.5]]}}, "values": {"formation_energy_eV_per_atom": -0.664, "energy_above_hull_meV_per_atom": 0, "cohesive_energy_eV_per_atom": 3.71, "band_gap_eV": 0.0, "states_at_fermi_level_per_eV_per_atom": 0.88, "unenhanced_sommerfeld_coefficient_mJ_per_K2_per_mol_of_atoms": 2.08, "density_g_per_cm3": 8.54, "volume_Å3_per_atom": 23.26, "magnetic_order": "ferromagnetic", "kind_of_order_is_decided_in_this_method": false, "net_moment_μB_per_formula_unit": 1.17, "dimensions_of_bonding": 3, "is_polar": false, "nearest_neighbours_Å": {"Pd–Cd": 2.79, "Ce–Pd": 3.09}, "neighbours": {"Ce": "5 Pd (4 at 3.09 and 1 at 3.16 Å) and 6 Cd (2 at 3.33 and 4 at 3.43 Å)", "Pd1": "6 Cd at 2.79 Å and 3 Ce at 3.16 Å", "Pd2": "3 Cd at 2.96 Å and 6 Ce at 3.09 Å", "Cd": "4 Pd (2 at 2.79 and 2 at 2.96 Å), 2 Cd at 3.31 Å and 6 Ce (2 at 3.33 and 4 at 3.43 Å)"}, "lowest_mixture_of_other_formulas": [{"formula": "Ce2Pd2Cd", "space_group": "P4/mbm", "share_of_atoms": 0.556, "formation_energy_eV_per_atom": -0.715, "structure_is_from": "the Materials Project"}, {"formula": "CePdCd2", "space_group": "Cmcm", "share_of_atoms": 0.444, "formation_energy_eV_per_atom": -0.581, "structure_is_by_analogy": true}], "energy_above_that_mixture_meV_per_atom": -9}, "notes_on_the_results": {"notes": ["The formation energy is relative to fcc Ce, fcc Pd (ferromagnetic in r²SCAN, unlike the real metal; the moments lower it by about 10 meV per atom) and hcp Cd.", "Another structure of this formula, one built by analogy with a form of CePdZn, in space group Pnma, lies 1 meV per atom above the crystal, which counts as a tie, and has nearly the same volume.", "The relaxed crystal is itself among the listed phases, one from the Materials Project, and the Materials Project or the COD lists a sample in its space group.", "The magnetic order is undecided, since the lowest states are too close to rank with confidence."]}, "run_times": {"relaxation_and_ground_state": ["r²SCAN single point, 5 runs (9 atoms): from 88 s (250 k-points, light settings) to 9.8 min (588 k-points, spin-polarised) on 4 vCPUs (AMD EPYC), summing to 28 min.", "r²SCAN single point, 9 runs (spin-polarised): from 50 s (18 atoms, 5×5×5 k-mesh, light settings) to 25 min (18 atoms, 180 k-points, light settings) on 16 vCPUs (AMD EPYC), summing to 2.0 h.", "r²SCAN single point, 3 runs (18 atoms, spin-polarised): from 19 min (180 k-points, light settings) to 31 min (224 k-points) on 32 vCPUs (AMD EPYC), summing to 73 min.", "r²SCAN relaxation, 2 runs (9 atoms, spin-polarised, 7 steps): 2.3 min (250 k-points) and 5.5 min (588 k-points) on 16 vCPUs (AMD EPYC).", "r²SCAN relaxation, 5 runs (18 atoms, spin-polarised): from 25 min (135 k-points, 4 steps) to 62 min (224 k-points, 4 steps) on 32 vCPUs (AMD EPYC), summing to 3.7 h.", "r²SCAN single point, with its SCF unconverged (9 atoms, 250 k-points, spin-polarised, light settings): 21 min on 4 vCPUs (AMD EPYC).", "r²SCAN single point, with its SCF unconverged, 4 runs (18 atoms, spin-polarised): from 7.7 min to 17 min (both of those: 180 k-points, light settings) on 16 vCPUs (AMD EPYC), summing to 49 min.", "r²SCAN relaxation, with its SCF unconverged, 5 runs (18 atoms, spin-polarised): from 6.6 min (135 k-points) to 26 min (224 k-points) on 16 vCPUs (AMD EPYC), summing to 70 min.", "r²SCAN single point with band energies (9 atoms, 448 k-points, bands at 280 k-points, spin-polarised): 16 min on 16 vCPUs (AMD EPYC).", "Together these used 232 vCPU-hours."]}}